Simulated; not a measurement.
{"formula": "BaCu2GeSe4", "space_group": "P3_121", "property": "point defect", "of": {"defect": "Al on Ge's site"}, "method": {"name": "r²SCAN+rVV10 supercell at one k-point, searched from several starting structures in PBEsol, corrected for its size, and set against HSE06's band edges", "program": "VASP 6.6.1, with our DFT code for the band edges and the permittivity, and pydefect 0.10.1 for the correction", "known_error": "Twenty-four acceptors' levels were 0.26 eV from measured ones on average, and mostly too deep; formation energies were 0.5 eV off for Schottky and Frenkel pairs, nearly all in halides, and a like calculation of neutral oxygen vacancies was 0.8 eV off."}, "notes": ["Charges from +1 to −1 were calculated, in a supercell of 72 atoms whose images lie 11.2 Å apart. There, at one mean-value k-point, away from Γ, VASP relaxed eight defect structures with PBEsol, and then, with r²SCAN+rVV10, the best at each charge that the defect held. A relaxation stops, often at its first step in the second functional, once it is predicted to gain under 4 meV more in the first or 8 meV in the second, and that gain is counted. One that runs out of steps may have up to 50 meV left. The size correction (after Kumagai and Oba) uses a static permittivity of 11.7 to 11.9 by axis.", "Only the nearest neighbours are listed, so longer bonds may be left out.", "The remaining notes are on the crystal's structure and ground state.", "r²SCAN+rVV10 puts Cu's and Ag's filled d levels too high, so such a compound's gap is typically 0.6 to 1.1 eV too narrow, and can close."], "caution": "Some of these results are doubtful; see the notes after them.", "structure": {"cell": {"a": 6.493, "c": 16.159}, "sites": [["Ba", "3a", 0.4508, 0, "1/3"], ["Cu", "6c", 0.0752, 0.4289, 0.4217], ["Ge", "3b", 0.2866, 0, "5/6"], ["Se", "6c", 0.0372, 0.5317, 0.0517], ["Se", "6c", 0.1054, 0.7706, 0.4965]], "relaxed_in": "r²SCAN+rVV10", "starting_structure": "a calculated one from the Materials Project"}, "values": {"host_band_gap_eV": 1.67, "stable_charges": [0, -1], "transition_levels": [{"charges": "0/-1", "above_valence_band_eV": 0.06, "below_conduction_band_eV": 1.61, "kind": "shallow acceptor"}], "formation_energy_with_fermi_level_at_valence_band_top_eV": {"0": 0.7, "-1": 0.76}, "formation_energy_with_fermi_level_in_mid_gap_eV": -0.07, "growth_for_these_energies": {"favours_the_defect": "most", "chemical_potentials_from_elements_at_0_K_eV": {"Al": -2.19, "Ge": -0.57}, "in_equilibrium_with": ["the phases into which the crystal would decompose, in its place", "elemental Cu", "solid Ba₂GeSe₄ from the Materials Project", "solid Cu₃GeSe₄ from OQMD", "solid Cu₃Se₂ from the Materials Project", "solid BaAl₂Se₄ from the Materials Project"]}}, "ground_state": {"method": "r²SCAN+rVV10", "program": "our DFT code", "energy_above_hull_meV_per_atom": 10, "magnetic_order": "none"}, "notes_on_the_results": {"notes": ["Aligned by the mean electrostatic potential, HSE06's valence-band top lies 0.51 eV below r²SCAN+rVV10's, and its conduction-band bottom 0.28 eV above r²SCAN+rVV10's, whose gap is 0.87 eV with the supercell's settings. Unless it is said below, a deep level stays put while those edges move, so its depth changes by that edge's shift.", "The level (0/−1) is shallow: no deeper state of its hole was found by a search that began in PBEsol, and a hydrogen-like model with a calculated band mass of 0.58 free-electron masses binds it by roughly 0.056 eV.", "At a charge of −1, it has 4 Se at 2.36 Å, where Ge had 4 Se at 2.38 Å.", "These energies put the crystal 10 meV per atom above its competing phases of other formulas, which is within the functional's error, so it is taken as level with them, which narrows the chemical potentials' range or fixes them.", "With the Fermi level at the valence-band top, the formation energy is 0.97 eV at a charge of +1. By these runs that charge is never stable, and in a larger cell the defect may not keep it.", "With the Fermi level less than 0.91 eV below the conduction-band bottom its energy is below zero, so it would form until it had pushed the Fermi level back."]}, "run_times": {"this_property": ["Our DFT code, r²SCAN single point, 2 runs (24 atoms): 37 s (36 k-points) and 69 s (72 k-points) on 4 vCPUs (AMD EPYC).", "Our DFT code, r²SCAN single point with band energies, 2 runs (24 atoms, 50 k-points): 24 s (bands at 7 k-points) and 50 s (bands at 51 k-points) on 16 vCPUs (AMD EPYC).", "Our DFT code, r²SCAN single point with band energies (24 atoms, 50 k-points, bands at 3 k-points): 61 s on 4 vCPUs (AMD EPYC).", "Our DFT code, HSE06 single point with band energies (24 atoms, 36 k-points, bands at 3 k-points): 4.2 min on 32 vCPUs (AMD EPYC).", "Our DFT code, r²SCAN single point with band energies (24 atoms, 50 k-points, bands at 4 k-points): 36 s on 4 vCPUs (AMD EPYC).", "Our DFT code, r²SCAN DFPT Γ-point phonons, permittivity and Born charges with their ground state (24 atoms, 50 k-points, 147-point k-mesh for the density and further k-points of its own for the field's response): 8.6 min on 16 vCPUs (AMD EPYC).", "pydefect, finite-size charge corrections, 9 runs: 2 to 3 s each on 4 vCPUs (AMD EPYC), summing to 22 s.", "Its runs, timed or not, include those on the perfect crystal, and any on an element, but not those behind its hull of competing phases."]}}